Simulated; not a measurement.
{"formula": "Ti8NbBi2", "space_group": "C2/m", "property": "plasma frequency and Fermi velocity", "method": {"name": "r²SCAN", "program": "The DFT code and BoltzTraP2 26.3.1", "known_error": "In our tests on 28 metals, its plasma frequencies missed the measured ones by 13% in the median and were mostly too high, most of all in the magnets Fe and FeSn, at 1.7 and 2.6 times the measured."}, "notes": ["BoltzTraP2 interpolated the bands from 1030 irreducible k-points. The sums over the Fermi surface are at 300 K, without spin–orbit coupling. The plasma frequency is Drude's, unscreened. All electrons are taken to have one mean free path λ, which isn't calculated. Correlations that make electrons heavier are left out.", "These are the figures of the magnetic order that is given, and can change much with that order.", "The remaining notes are on the crystal's structure and ground state.", "r²SCAN can give a metal moments that are too large, or that the real one lacks, and can choose the wrong order."], "caution": "The crystal's structure or ground state is in some doubt; see the notes after the results.", "structure": {"cell": {"a": 13.765, "b": 4.779, "c": 7.429, "beta": 122.64}, "sites": [["Ti", "4i", 0.0834, 0, 0.4396], ["Ti", "4i", 0.1755, 0, 0.8866], ["Ti", "4i", 0.3731, 0, 0.8374], ["Ti", "4i", 0.4616, 0, 0.2633], ["Nb", "2a", 0, 0, 0], ["Bi", "4i", 0.2773, 0, 0.3431]], "relaxed_in": "r²SCAN", "starting_structure": "a calculated one from the Alexandria database"}, "values": {"plasma_frequency_eV": 1.12, "rms_fermi_velocity_1e5_m_per_s": 1.49, "resistivity_times_mean_free_path_1e-16_ohm_m2": 61.7, "lowest_plasma_frequency_eV": 0.71, "highest_plasma_frequency_eV": 1.31, "resistivity_times_mean_free_path_along_best_axis_1e-16_ohm_m2": 47.0, "resistivity_times_mean_free_path_along_worst_axis_1e-16_ohm_m2": 141}, "ground_state": {"method": "r²SCAN", "program": "dft", "energy_above_hull_meV_per_atom": 0, "magnetic_order": "antiferromagnetic"}, "notes_on_the_results": {"notes": ["The plasma frequency is 1.31 eV at 4° from c, 1.23 along b and 0.71 at 4° from the normal to the bc plane, with a root mean square of 1.12. On their own k-mesh, these sums have 0.40 states per eV and atom at the Fermi level.", "The resistivity times λ is 47.0 × 10⁻¹⁶ Ω m² along b, 49.4 at 4° from c and 141 at 4° from the normal to the bc plane, with a harmonic mean of 61.7.", "The remaining notes are on the crystal's structure and ground state.", "The crystal's relaxation moved far from the starting structure."]}, "run_times": {"this_property": ["r²SCAN single point with band energies, 9 runs (22 atoms, 210 k-points, spin-polarised): from 70 s (bands at 56 k-points) to 3.4 min (bands at 320 k-points) on 16 vCPUs (AMD EPYC), summing to 21 min.", "BoltzTraP2, band interpolation and Boltzmann transport, 4 runs (22 atoms): from 4 s (22 bands, 56 irreducible k-points) to 9 s (24 bands, 1,030 irreducible k-points) on 4 vCPUs (AMD EPYC), summing to 23 s.", "Together these used 5.7 vCPU-hours."]}}